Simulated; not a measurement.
{"formula": "LiZnSb", "space_group": "P6_3mc", "property": "band gap", "method": {"name": "HSE06, without phonons or spin–orbit coupling, but for the values that name the coupling", "program": "dft", "known_error": "In our tests on 150 semiconductors to which it gave 1 to 4 eV, HSE06 missed the measured gap by 0.3 eV on average, and was up to about 1 eV too narrow in ionic ones."}, "notes": ["The change that spin–orbit coupling makes to the gap is from HSE06 made self-consistent with it.", "In our tests on 16 gaps under 4 eV, HSE06 with the coupling was 0.2 eV narrower than measured on average, and it can be 1 eV narrower in an ionic crystal."], "structure": {"cell": {"a": 4.42, "c": 7.171}, "sites": [["Li", "2a", 0, 0, 0], ["Zn", "2b", "1/3", "2/3", 0.167], ["Sb", "2b", "1/3", "2/3", 0.7844]], "relaxed_in": "r²SCAN", "starting_structure": "a calculated one from the Materials Project"}, "values": {"band_gap_eV": 1.03, "gap_type": "indirect", "valence_top_at": "Γ", "conduction_bottom_at": "M", "least_direct_gap_eV": 1.06, "least_direct_gap_at": "Γ", "band_gap_with_spin_orbit_eV": 0.81, "least_direct_gap_with_spin_orbit_eV": 0.87}, "ground_state": {"method": "r²SCAN", "program": "dft", "energy_above_hull_meV_per_atom": 0, "band_gap_eV": 0.81, "band_gap_with_spin_orbit_eV": 0.62, "magnetic_order": "none"}, "run_times": {"this_property": ["HSE06 single point with band energies, 2 runs (6 atoms): 11 s (48 k-points, bands at 1 k-point) and 14 s (144 k-points, bands at 2 k-points) on 16 vCPUs.", "HSE06+SOC single point with band energies (6 atoms, 48 k-points, bands at 1 k-point): 54 s on 16 vCPUs (Intel Xeon).", "Together these used 21 vCPU-minutes."]}}